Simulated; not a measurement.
{"formula": "K2SnCl6", "space_group": "P4/mnc", "property": "Seebeck coefficient against doping and temperature", "of": {"carriers": "electrons"}, "method": {"name": "Boltzmann equation at a constant relaxation time, on HSE06's bands with spin–orbit coupling, as our own script fitted them to its levels and r²SCAN's", "program": "The DFT code and BoltzTraP2 26.3.1", "known_error": "In our only tests with gaps over 1 eV in r²SCAN, on three oxides and TiCoSb, whose gaps reach 2.2 eV, it fell short of all 14 measured coefficients, typically by a third. Our checks add no k-points between the lines that a note describes, so a value can occasionally be off by several times what they show, above all where many bands cross near an edge, as in a supercell."}, "notes": ["Each mass is that of one parabolic band with as many electrons and the same conductivity or Seebeck coefficient.", "The values without an axis are for grains of all orientations side by side.", "While one sign of carrier conducts, the coefficient depends on how the relaxation time changes with energy, and not on its length. The second set of values has scattering in proportion to the density of states, which in doped crystals missed measurements by more, nearly always falling short, and sometimes had the wrong sign.", "The highest power factor is sought among the dopings of 10¹⁷ to 10²¹ per cm³ that give the coefficient the carriers' own sign, and leave the Fermi level within 0.5 eV of the gap.", "Doping only moves the Fermi level in the static crystal's bands, which is crude at 10²¹ per cm³. Phonon drag and polarons are left out, and whether the crystal can be so doped or so heated isn't calculated.", "The remaining notes are on the crystal's structure and ground state.", "The gap of a halide in r²SCAN+rVV10 is typically 25 to 35% too narrow, by our tests."], "values": {"net_doping_per_cm3": [1e+18, 1e+19, 1e+20, 1e+21], "seebeck_coefficient_microvolt_per_K": {"300 K": [-421, -229, -78, -20], "600 K": [-513, -317, -140, -39], "900 K": [-568, -371, -185, -55]}, "seebeck_coefficient_with_scattering_by_density_of_states_microvolt_per_K": {"300 K": [-373, -184, -46, -1], "600 K": [-460, -264, -93, 0], "900 K": [-510, -313, -130, -2]}, "seebeck_coefficient_by_axis_microvolt_per_K": {"a": {"300 K": [-420, -229, -78, -20], "600 K": [-512, -316, -139, -38], "900 K": [-567, -370, -184, -53]}, "c": {"300 K": [-421, -229, -79, null], "600 K": [-514, -318, -141, null], "900 K": [-570, -373, -187, null]}}, "conductivity_over_relaxation_time_1e18_per_ohm_m_s": {"300 K": [0.048, 0.47, 4.4, 29], "600 K": [0.044, 0.44, 4.1, 28], "900 K": [0.041, 0.41, 3.9, 26]}, "conductivity_over_relaxation_time_by_axis_1e18_per_ohm_m_s": {"a": {"300 K": [0.046, 0.45, 4.2, 27], "600 K": [0.043, 0.42, 4.0, 26], "900 K": [0.039, 0.39, 3.7, 25]}, "c": {"300 K": [0.051, 0.51, 4.7, 33], "600 K": [0.048, 0.48, 4.5, 31], "900 K": [0.045, 0.44, 4.2, 30]}}, "fermi_level_above_the_conduction_band_bottom_eV": {"300 K": [-0.06, 0.01, 0.13, 0.49], "600 K": [-0.18, -0.06, 0.11, 0.48], "900 K": [-0.32, -0.14, 0.07, 0.46]}, "conductivity_mass_in_electron_masses": {"300 K": [0.59, 0.6, 0.65, 0.98], "600 K": [0.64, 0.64, 0.68, 1.0], "900 K": [0.69, 0.69, 0.73, 1.1]}, "seebeck_mass_in_electron_masses": {"300 K": [0.57, 0.57, 0.58, 0.67], "600 K": [0.58, 0.58, 0.59, 0.65], "900 K": [0.59, 0.6, 0.61, 0.61]}, "highest_power_factor_over_relaxation_time_1e10_W_per_m_K2_s": {"300 K": 3.0, "600 K": 8.1, "900 K": 14}, "doping_at_that_power_factor_per_cm3": {"300 K": 4e+19, "600 K": 1e+20, "900 K": 2e+20}, "seebeck_coefficient_at_that_power_factor_microvolt_per_K": {"300 K": -134, "600 K": -137, "900 K": -145}, "gap_of_these_bands_eV": 4.0}, "structure": {"cell": {"a": 6.876, "c": 10.22}, "sites": [["K", "4d", 0, 0.5, 0.25], ["Sn", "2a", 0, 0, 0], ["Cl", "4e", 0, 0, 0.24], ["Cl", "8h", 0.2028, 0.2907, 0]], "relaxed_in": "r²SCAN+rVV10", "starting_structure": "a measured one from the Crystallography Open Database"}, "ground_state": {"method": "r²SCAN+rVV10", "program": "dft", "energy_above_hull_meV_per_atom": 0, "magnetic_order": "none"}, "notes_on_the_results": {"notes": ["The bands are r²SCAN's, corrected by a fit to HSE06's own levels at 34 k-points. Near the edges the fit misses a point that is left out of it by about 6 meV, on average.", "The bands have a gap of 4.00 eV, against a gap of 3.17 eV in r²SCAN with spin–orbit coupling.", "Within 0.3 eV of their bottom, the conduction bands have minima at Γ (one valley).", "The sums count the calculated bands' states within 1.2 eV of the band edges, with BoltzTraP2's limit on the Fermi function's argument (fd._FD_XMAX) set to 60. For the second set, our script finds the mean squared velocity at each energy in bins of 0.005 meV, on up to eight randomly shifted k-meshes.", "BoltzTraP2 interpolated the bands from 186 k-points that symmetry leaves distinct, and misses further points near the edges by about 2 meV. The crystal's lattice planes lie up to 10.2 Å apart, so each k-point near a band edge was put on a line of 12 across the zone, at right angles to those planes. As a check, the sums were repeated with lines of half as many, and with a Fourier series that is smoother from one line to the next, each time with other random shifts. That changes the given tables of Seebeck coefficients and conductivities by 5% or less, with a coefficient's size taken as at least 86 μV/K and at most 500. Any that it changes by over 5%, or doesn't give, is null, as is an axis's coefficient wherever its conductivity is. So is any mass or power factor that rests on one, or itself changes by over 10%, or whose best doping isn't settled."]}, "run_times": {"this_property": ["r²SCAN single point, 2 runs (18 atoms): 13 s (36 k-points) and 15 s (96 k-points) on 4 vCPUs (AMD EPYC).", "r²SCAN single point with band energies (18 atoms, 36 k-points, bands at 33 k-points): 8 s on 16 vCPUs (AMD EPYC).", "r²SCAN single point with band energies (18 atoms, 36 k-points, bands at 3 k-points): 12 s on 4 vCPUs (AMD EPYC).", "r²SCAN+SOC single point with band energies, 5 runs (18 atoms, 36 k-points): from 14 s (bands at 3 k-points) to 53 s (bands at 56 k-points) on 16 vCPUs (AMD EPYC), summing to 2.1 min.", "Gaussian-process model of a hybrid's correction to the bands, 3 runs: 1 to 2 s each on 4 vCPUs (AMD EPYC), summing to 4 s.", "HSE06+SOC single point with band energies, 2 runs (18 atoms, 8 k-points, light settings): 83 s (bands at 12 k-points) and 2.0 min (bands at 18 k-points) on 32 vCPUs (AMD EPYC).", "r²SCAN+SOC single point with band energies, 2 runs (18 atoms, 36 k-points, bands at 65 k-points): 98 s to 1.9 min each on 16 vCPUs (Intel Xeon).", "BoltzTraP2, band interpolation and Boltzmann transport, 3 runs (18 atoms, 24 bands): from 23 s to 32 s (both of those: 186 irreducible k-points) on 4 vCPUs (AMD EPYC), summing to 80 s.", "BoltzTraP2, band interpolation and search for valleys (18 atoms, 24 bands, 62 irreducible k-points): 3 s on 4 vCPUs (AMD EPYC).", "Together these used 3.5 vCPU-hours."]}}